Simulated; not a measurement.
{"formula": "Ni3Pt", "space_group": "Cmcm", "property": "Bader charges", "method": {"name": "r²SCAN, with Bader's analysis of the density", "program": "our DFT code", "known_error": "In our tests on over 100 crystals, our DFT code's and VASP's mean charges of an element differed by 0.01 e in the median, and by about 0.3 e at most, in perchlorates, where our DFT code's match a calculation with all the electrons."}, "notes": ["Sites are numbered by element in the order of the structure's list, and are given only where an element's atoms differ by 0.05 e or more.", "A Bader charge is not an oxidation state: in a salt it's usually smaller, and in an alloy it also counts how the atoms share the space.", "Our own script averages the atoms' charges, and gives any maximum of the density on a bond between two like atoms of a non-metal or metalloid to those atoms.", "Electrons between the atoms, as in an electride, count as an atom's unless the density has a maximum there.", "The values leave out spin–orbit coupling.", "The remaining notes are on the crystal's structure and ground state.", "r²SCAN can give a metal moments that are too large, or that the real one lacks, and can choose the wrong order."], "values": {"mean_charges_e": {"Ni": 0.19, "Pt": -0.57}, "charges_of_unlike_sites_e": {"Ni1": 0.16, "Ni2": 0.21}, "mean_basin_volumes_Å3": {"Ni": 10.6, "Pt": 16.2}}, "structure": {"cell": {"a": 5.112, "b": 8.814, "c": 4.252}, "sites": [["Ni", "4c", 0, 0.0916, 0.25], ["Ni", "8g", 0.2451, 0.8401, 0.25], ["Pt", "4c", 0, 0.5941, 0.25]], "relaxed_in": "r²SCAN", "starting_structure": "a calculated one from the Alexandria database"}, "ground_state": {"method": "r²SCAN", "program": "our DFT code", "energy_above_hull_meV_per_atom": 76, "magnetic_order": "ferromagnetic"}, "notes_on_the_results": {"notes": ["The remaining notes are on the crystal's structure and ground state.", "The crystal lies 76 meV per atom above another structure of this formula, one from the Materials Project in space group Pm-3m."]}, "run_times": {"this_property": ["Our DFT code, r²SCAN single point with Bader charges (8 atoms, 1,000 k-points, spin-polarised): 60 s on 16 vCPUs (AMD EPYC)."]}}